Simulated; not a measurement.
{"formula": "ZrTiCo2", "space_group": "Fm-3m", "property": "magnetic ground state among collinear orders", "method": {"name": "r²SCAN", "program": "dft", "known_error": "On metals of V to Ni other than oxides and halides in our tests, it told rightly whether a magnet has a net moment or is an antiferromagnet in 82 of 96, made strong magnets' net moments 14% too large on average, and gave moments to 13 of 22 that have no magnetic order. Its competing phases and elements may have used any of our builds. Put on one zero, their energies agreed within 0.13 meV per atom in nine of ten, but about one magnetic run in fifty ended in another state."}, "notes": ["The moments are spins alone, and a site's is that within a sphere whose radius is about 0.4 of its atom's shortest bond.", "The polarisation is averaged over about 0.1 eV.", "Moments that are too large can reverse the polarisation's sign, as they do in iron.", "r²SCAN puts the magnetic metals Cr, Fe and Co too low in energy beside many of their compounds, so one that has been made can seem unstable, most of all where that element is among its competing phases.", "In our tests r²SCAN made most magnetic metals' net moments too large, a few by over half. A weak moment can be several times too large, and even a large one may not be real."], "caution": "Some of these results are doubtful; see the notes after them.", "structure": {"cell": {"a": 6.214}, "sites": [["Zr", "4a", 0, 0, 0], ["Ti", "4b", 0.5, 0.5, 0.5], ["Co", "8c", 0.25, 0.25, 0.25]], "relaxed_in": "r²SCAN", "starting_structure": "a calculated one from the Alexandria database"}, "values": {"magnetic_order": "ferromagnetic", "kind_of_order_is_decided_in_this_method": true, "net_moment_μB_per_formula_unit": 1.86, "magnetisation_T": 0.36, "site_moments_μB": {"Zr": -0.19, "Ti": -0.35, "Co": 1.47}, "spin_polarisation_at_fermi_level_percent": 54, "list_of_orders": [{"order": "parallel spins", "energy_meV_per_magnetic_atom": 0}, {"order": "spins opposed in 1/6 of the Co–Co pairs at 3.11 Å and 1/3 at 4.39 Å", "energy_meV_per_magnetic_atom": 31}, {"order": "spins opposed in 1/3 of the Co–Co pairs at 3.11 Å and half at 4.39 Å", "energy_meV_per_magnetic_atom": 77}, {"order": "spins opposed in 1/3 of the Co–Co pairs at 3.11 Å and 2/3 at 4.39 Å", "energy_meV_per_magnetic_atom": 82}, {"order": "spins opposed in all of the Co–Co pairs at 3.11 Å and none at 4.39 Å", "energy_meV_per_magnetic_atom": 153}]}, "ground_state": {"method": "r²SCAN", "program": "dft", "energy_above_hull_meV_per_atom": 40}, "notes_on_the_results": {"notes": ["By their coarse meshes of k-points, the list's energies can be several meV off.", "The crystal's relaxation began in space group Pmmn with 8 atoms in the primitive cell, and ended within 0.03 Å of the higher symmetry of space group Fm-3m.", "The opposed moments on Ti are too small to count in the order's name, and over 0.5 μB they would make it ferrimagnetic.", "This is the lowest state found from 20 collinear starts. The list's distances and energies, per Co, are from rougher runs with fewer k-points, on the structure relaxed from parallel spins. With the two compared states relaxed and with the full k-points, the best other state lies 23 meV per Co higher. The best other state turns over less often than the simplest orders do, as with two layers up and two down, or unevenly, as with one spin in four. Against parallel spins, the lowest of the simplest lies at +82 meV per Co with the full k-points. The list leaves out further states, from +98 up."]}}